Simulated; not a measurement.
{"material": "amorphous Al₀.₉Ge₀.₁O₁.₅₅ on GaN", "family": "amorphous insulators on GaN and silicon carbide", "design": {"channel": "GaN", "host": "Al", "guest": "Ge", "share": 0.1, "nitrogen": 0}, "what": "one periodic stack of amorphous Al₀.₉Ge₀.₁O₁.₅₅ and GaN(0001), with two interfaces", "formula": "Al46Ga120Ge5H18N120O88", "method": "Quenched from the melt with the learned potential PET-MAD, and partly relaxed in r²SCAN with the channel's inner planes held. The barriers use this stack's line-up, HSE06 edges for the channel, and dielectric-dependent PBE0 edges for the vibrating glass. The channel is two mirrored halves, whose backs are capped with hydrogen and face each other across a gap.", "check_against_measurements": {"summary": "Barriers for holes were compared with 18 photoemission values from three groups, mostly of simple oxides on GaN. A change of insulator within one group's values was 0.63 eV off, against 1.03 eV for predicting no change, but among the metal oxides alone it was hardly better than predicting no change. Barriers for electrons failed the same check (1.6 eV off, no better than no change), and oxynitrides, the interface's own dipole and the other properties are unchecked.", "properties": {"barrier for holes": {"bar": "missed, with an error in a change of 0.63 eV, where 0.5 was allowed and predicting no change gives 1.03", "least_change_taken_as_resolved": "0.65 eV"}}, "failed": {"barrier for electrons": "an error in a change of 1.63 eV, against a bar of 0.50 and 1.60 for predicting no change"}}, "known_limit": "Against 12 measured cases on GaN and SiC, ten of this method's conduction edges were within about 0.8 eV, as often high as low. MgO's was about 3 eV too low, and that of an oxide of Al and Ti 1.5 eV too high. So a change in the barrier for electrons between insulators was no better than predicting none.", "caveats": ["By our own rule, a cell is partly crystallised if its cations' strongest Bragg peak is over half a perfect crystal's. Glassy ones have 0.15 to 0.4 of it, and some lie between.", "The hybrid's gaps of these glasses can miss those of real films by about 2 eV either way. Silica's is 9.9 eV against a measured 8.9 (Afanas'ev and Stesmans, 2000), and MgO's barriers on GaN are 2.3 eV for holes and 0.1 for electrons, against a measured 1.2 and 2.8 (Supardan and colleagues, 2019)."], "against_photoemission": "This very pair wasn't compared. In the check's Al₂O₃ on GaN, the insulator's conduction edge over the channel's valence edge is 0.13 eV above the median of 3 series of measurements (whose values span 0.8 eV), and the barrier for holes is within 0.1 eV of the median of 2 series of measurements (whose values span 0.8 eV). This design may miss by another amount.", "quench_ps": 13.8, "partly_crystallised": false, "strongest_bragg_peak_of_the_cations": 0.244, "barriers_ev": {"electrons": 2.324, "holes": 1.531}, "r2scan_gap_at_one_k_point_ev": 1.578, "largest_force_left_ev_angstrom": 0.076, "structure_from_learned_potential": {"lattice_angstrom": [[9.567, 5.524, 0.0], [-9.567, 5.524, 0.0], [0.0, 0.0, 45.584]], "sites_fractional": [["Ga", 0.0061, 0.5, 0.6149], ["Ga", 0.1636, 0.8303, 0.6133], ["Ga", 0.9944, 0.0016, 0.6131], ["Ga", 0.1687, 0.337, 0.6172], ["Ga", 0.3357, 0.6737, 0.6173], ["Ga", 0.3323, 0.1718, 0.6139], ["Ga", 0.5008, 0.4986, 0.6178], ["Ga", 0.6665, 0.8411, 0.6177], ["Ga", 0.5005, 0.0034, 0.6133], ["Ga", 0.6643, 0.33, 0.615], ["Ga", 0.8273, 0.6644, 0.6138], ["Ga", 0.8322, 0.1676, 0.6125], ["N", 0.1699, 0.6678, 0.6006], ["N", 0.3293, 0.0011, 0.6014], ["N", 0.1638, 0.1686, 0.6015], ["N", 0.3366, 0.5055, 0.6037], ["N", 0.5, 0.835, 0.6015], ["N", 0.5014, 0.337, 0.6005], ["N", 0.6617, 0.6698, 0.6028], ["N", 0.8284, 0.9986, 0.5998], ["N", 0.6663, 0.1676, 0.5995], ["N", 0.8352, 0.4993, 0.6026], ["N", 0.9967, 0.8328, 0.6008], ["N", 0.0035, 0.3344, 0.6005], ["Ga", 0.1677, 0.6665, 0.5582], ["Ga", 0.3328, 0.0003, 0.5583], ["Ga", 0.1663, 0.1676, 0.5585], ["Ga", 0.334, 0.501, 0.5598], ["Ga", 0.5001, 0.8328, 0.5588], ["Ga", 0.5006, 0.3346, 0.5583], ["Ga", 0.6649, 0.6672, 0.5592], ["Ga", 0.8318, 0.9989, 0.5578], ["Ga", 0.6667, 0.1669, 0.5576], ["Ga", 0.8338, 0.4994, 0.5588], ["Ga", 0.9996, 0.8333, 0.5581], ["Ga", 0.0013, 0.3336, 0.5582], ["N", 0.0, 0.5, 0.5445], ["N", 0.1667, 0.8333, 0.5445], ["N", 0.0, 0.0, 0.5445], ["N", 0.1667, 0.3333, 0.5445], ["N", 0.3333, 0.6667, 0.5445], ["N", 0.3333, 0.1667, 0.5445], ["N", 0.5, 0.5, 0.5445], ["N", 0.6667, 0.8333, 0.5445], ["N", 0.5, 0.0, 0.5445], ["N", 0.6667, 0.3333, 0.5445], ["N", 0.8333, 0.6667, 0.5445], ["N", 0.8333, 0.1667, 0.5445], ["Ga", 0.0, 0.5, 0.5016], ["Ga", 0.1667, 0.8333, 0.5016], ["Ga", 0.0, 0.0, 0.5016], ["Ga", 0.1667, 0.3333, 0.5016], ["Ga", 0.3333, 0.6667, 0.5016], ["Ga", 0.3333, 0.1667, 0.5016], ["Ga", 0.5, 0.5, 0.5016], ["Ga", 0.6667, 0.8333, 0.5016], ["Ga", 0.5, 0.0, 0.5016], ["Ga", 0.6667, 0.3333, 0.5016], ["Ga", 0.8333, 0.6667, 0.5016], ["Ga", 0.8333, 0.1667, 0.5016], ["N", 0.1667, 0.6667, 0.4875], ["N", 0.3333, 1.0, 0.4875], ["N", 0.1667, 0.1667, 0.4875], ["N", 0.3333, 0.5, 0.4875], ["N", 0.5, 0.8333, 0.4875], ["N", 0.5, 0.3333, 0.4875], ["N", 0.6667, 0.6667, 0.4875], ["N", 0.8333, 1.0, 0.4875], ["N", 0.6667, 0.1667, 0.4875], ["N", 0.8333, 0.5, 0.4875], ["N", 0.0, 0.8333, 0.4875], ["N", 1.0, 0.3333, 0.4875], ["Ga", 0.1667, 0.6667, 0.4446], ["Ga", 0.3333, 1.0, 0.4446], ["Ga", 0.1667, 0.1667, 0.4446], ["Ga", 0.3333, 0.5, 0.4446], ["Ga", 0.5, 0.8333, 0.4446], ["Ga", 0.5, 0.3333, 0.4446], ["Ga", 0.6667, 0.6667, 0.4446], ["Ga", 0.8333, 1.0, 0.4446], ["Ga", 0.6667, 0.1667, 0.4446], ["Ga", 0.8333, 0.5, 0.4446], ["Ga", 0.0, 0.8333, 0.4446], ["Ga", 1.0, 0.3333, 0.4446], ["N", 0.0, 0.5, 0.4305], ["N", 0.1667, 0.8333, 0.4305], ["N", 0.0, 0.0, 0.4305], ["N", 0.1667, 0.3333, 0.4305], ["N", 0.3333, 0.6667, 0.4305], ["N", 0.3333, 0.1667, 0.4305], ["N", 0.5, 0.5, 0.4305], ["N", 0.6667, 0.8333, 0.4305], ["N", 0.5, 0.0, 0.4305], ["N", 0.6667, 0.3333, 0.4305], ["N", 0.8333, 0.6667, 0.4305], ["N", 0.8333, 0.1667, 0.4305], ["Ga", 0.0, 0.5, 0.3876], ["Ga", 0.1667, 0.8333, 0.3876], ["Ga", 0.0, 0.0, 0.3876], ["Ga", 0.1667, 0.3333, 0.3876], ["Ga", 0.3333, 0.6667, 0.3876], ["Ga", 0.3333, 0.1667, 0.3876], ["Ga", 0.5, 0.5, 0.3876], ["Ga", 0.6667, 0.8333, 0.3876], ["Ga", 0.5, 0.0, 0.3876], ["Ga", 0.6667, 0.3333, 0.3876], ["Ga", 0.8333, 0.6667, 0.3876], ["Ga", 0.8333, 0.1667, 0.3876], ["N", 0.1667, 0.6667, 0.3736], ["N", 0.3333, 1.0, 0.3736], ["N", 0.1667, 0.1667, 0.3736], ["N", 0.3333, 0.5, 0.3736], ["N", 0.5, 0.8333, 0.3736], ["N", 0.5, 0.3333, 0.3736], ["N", 0.6667, 0.6667, 0.3736], ["N", 0.8333, 1.0, 0.3736], ["N", 0.6667, 0.1667, 0.3736], ["N", 0.8333, 0.5, 0.3736], ["N", 0.0, 0.8333, 0.3736], ["N", 1.0, 0.3333, 0.3736], ["H", 0.3333, 1.0, 0.3512], ["H", 0.1667, 0.1667, 0.3512], ["H", 0.3333, 0.5, 0.3512], ["H", 0.5, 0.8333, 0.3512], ["H", 0.6667, 0.6667, 0.3512], ["H", 0.6667, 0.1667, 0.3512], ["H", 0.8333, 0.5, 0.3512], ["H", 0.0, 0.8333, 0.3512], ["H", 1.0, 0.3333, 0.3512], ["Ga", 0.005, 0.4964, 0.0012], ["Ga", 0.1747, 0.8326, 0.0007], ["Ga", 0.006, 0.9979, 0.999], ["Ga", 0.1657, 0.3315, 0.9996], ["Ga", 0.3434, 0.6673, 0.9995], ["Ga", 0.3394, 0.1727, 0.9998], ["Ga", 0.5101, 0.5014, 0.0009], ["Ga", 0.6709, 0.8318, 0.001], ["Ga", 0.5021, 0.998, 0.9998], ["Ga", 0.6744, 0.3352, 0.0021], ["Ga", 0.8412, 0.6657, 0.9999], ["Ga", 0.8393, 0.1636, 0.0], ["N", 0.1742, 0.6648, 0.0134], ["N", 0.3359, 0.0047, 0.0139], ["N", 0.1713, 0.1676, 0.0131], ["N", 0.3378, 0.4975, 0.0128], ["N", 0.5045, 0.833, 0.0151], ["N", 0.5063, 0.3334, 0.0145], ["N", 0.6754, 0.6669, 0.0145], ["N", 0.8398, 0.9978, 0.0142], ["N", 0.6712, 0.1657, 0.0131], ["N", 0.8395, 0.5, 0.015], ["N", 0.007, 0.832, 0.0142], ["N", 0.0027, 0.33, 0.0152], ["Ga", 0.1679, 0.6665, 0.0568], ["Ga", 0.3335, 0.0009, 0.0568], ["Ga", 0.1669, 0.1666, 0.0565], ["Ga", 0.3336, 0.4998, 0.0564], ["Ga", 0.5005, 0.8333, 0.0572], ["Ga", 0.5004, 0.3332, 0.0574], ["Ga", 0.6685, 0.6672, 0.0571], ["Ga", 0.8344, 0.9997, 0.0568], ["Ga", 0.6673, 0.166, 0.0567], ["Ga", 0.8343, 0.5007, 0.0574], ["Ga", 0.0007, 0.8333, 0.0568], ["Ga", 0.0002, 0.3325, 0.0573], ["N", 0.0, 0.5, 0.071], ["N", 0.1667, 0.8333, 0.071], ["N", 0.0, 0.0, 0.071], ["N", 0.1667, 0.3333, 0.071], ["N", 0.3333, 0.6667, 0.071], ["N", 0.3333, 0.1667, 0.071], ["N", 0.5, 0.5, 0.071], ["N", 0.6667, 0.8333, 0.071], ["N", 0.5, 0.0, 0.071], ["N", 0.6667, 0.3333, 0.071], ["N", 0.8333, 0.6667, 0.071], ["N", 0.8333, 0.1667, 0.071], ["Ga", 0.0, 0.5, 0.114], ["Ga", 0.1667, 0.8333, 0.114], ["Ga", 0.0, 0.0, 0.114], ["Ga", 0.1667, 0.3333, 0.114], ["Ga", 0.3333, 0.6667, 0.114], ["Ga", 0.3333, 0.1667, 0.114], ["Ga", 0.5, 0.5, 0.114], ["Ga", 0.6667, 0.8333, 0.114], ["Ga", 0.5, 0.0, 0.114], ["Ga", 0.6667, 0.3333, 0.114], ["Ga", 0.8333, 0.6667, 0.114], ["Ga", 0.8333, 0.1667, 0.114], ["N", 0.1667, 0.6667, 0.128], ["N", 0.3333, 1.0, 0.128], ["N", 0.1667, 0.1667, 0.128], ["N", 0.3333, 0.5, 0.128], ["N", 0.5, 0.8333, 0.128], ["N", 0.5, 0.3333, 0.128], ["N", 0.6667, 0.6667, 0.128], ["N", 0.8333, 1.0, 0.128], ["N", 0.6667, 0.1667, 0.128], ["N", 0.8333, 0.5, 0.128], ["N", 0.0, 0.8333, 0.128], ["N", 1.0, 0.3333, 0.128], ["Ga", 0.1667, 0.6667, 0.1709], ["Ga", 0.3333, 1.0, 0.1709], ["Ga", 0.1667, 0.1667, 0.1709], ["Ga", 0.3333, 0.5, 0.1709], ["Ga", 0.5, 0.8333, 0.1709], ["Ga", 0.5, 0.3333, 0.1709], ["Ga", 0.6667, 0.6667, 0.1709], ["Ga", 0.8333, 1.0, 0.1709], ["Ga", 0.6667, 0.1667, 0.1709], ["Ga", 0.8333, 0.5, 0.1709], ["Ga", 0.0, 0.8333, 0.1709], ["Ga", 1.0, 0.3333, 0.1709], ["N", 0.0, 0.5, 0.185], ["N", 0.1667, 0.8333, 0.185], ["N", 0.0, 0.0, 0.185], ["N", 0.1667, 0.3333, 0.185], ["N", 0.3333, 0.6667, 0.185], ["N", 0.3333, 0.1667, 0.185], ["N", 0.5, 0.5, 0.185], ["N", 0.6667, 0.8333, 0.185], ["N", 0.5, 0.0, 0.185], ["N", 0.6667, 0.3333, 0.185], ["N", 0.8333, 0.6667, 0.185], ["N", 0.8333, 0.1667, 0.185], ["Ga", 0.0, 0.5, 0.2279], ["Ga", 0.1667, 0.8333, 0.2279], ["Ga", 0.0, 0.0, 0.2279], ["Ga", 0.1667, 0.3333, 0.2279], ["Ga", 0.3333, 0.6667, 0.2279], ["Ga", 0.3333, 0.1667, 0.2279], ["Ga", 0.5, 0.5, 0.2279], ["Ga", 0.6667, 0.8333, 0.2279], ["Ga", 0.5, 0.0, 0.2279], ["Ga", 0.6667, 0.3333, 0.2279], ["Ga", 0.8333, 0.6667, 0.2279], ["Ga", 0.8333, 0.1667, 0.2279], ["N", 0.1667, 0.6667, 0.2419], ["N", 0.3333, 1.0, 0.2419], ["N", 0.1667, 0.1667, 0.2419], ["N", 0.3333, 0.5, 0.2419], ["N", 0.5, 0.8333, 0.2419], ["N", 0.5, 0.3333, 0.2419], ["N", 0.6667, 0.6667, 0.2419], ["N", 0.8333, 1.0, 0.2419], ["N", 0.6667, 0.1667, 0.2419], ["N", 0.8333, 0.5, 0.2419], ["N", 0.0, 0.8333, 0.2419], ["N", 1.0, 0.3333, 0.2419], ["H", 0.3333, 1.0, 0.2643], ["H", 0.1667, 0.1667, 0.2643], ["H", 0.3333, 0.5, 0.2643], ["H", 0.5, 0.8333, 0.2643], ["H", 0.6667, 0.6667, 0.2643], ["H", 0.6667, 0.1667, 0.2643], ["H", 0.8333, 0.5, 0.2643], ["H", 0.0, 0.8333, 0.2643], ["H", 1.0, 0.3333, 0.2643], ["O", 0.569, 0.0391, 0.8187], ["Al", 0.0287, 0.8286, 0.9461], ["O", 0.8143, 0.945, 0.7126], ["O", 0.0484, 0.8756, 0.9086], ["O", 0.8632, 0.1552, 0.8415], ["Al", 0.5345, 0.8624, 0.8988], ["Al", 0.8568, 0.4921, 0.9429], ["O", 0.0483, 0.083, 0.8667], ["Al", 0.6202, 0.1697, 0.7905], ["O", 0.289, 0.009, 0.7454], ["O", 0.9804, 0.1937, 0.9094], ["Al", 0.7304, 0.809, 0.8851], ["Ge", 0.4898, 0.6167, 0.7244], ["Al", 0.2096, 0.8952, 0.7748], ["O", 0.4954, 0.0117, 0.6533], ["O", 0.4644, 0.9771, 0.9617], ["O", 0.1859, 0.349, 0.8681], ["Al", 0.7012, 0.4158, 0.8154], ["Al", 0.2658, 0.3055, 0.7356], ["Al", 0.9791, 0.8203, 0.6649], ["O", 0.8433, 0.9285, 0.9119], ["Al", 0.1634, 0.6653, 0.6712], ["Al", 0.453, 0.1327, 0.6709], ["O", 0.9115, 0.4373, 0.752], ["O", 0.599, 0.4602, 0.9094], ["O", 0.7667, 0.5704, 0.7986], ["O", 0.138, 0.3161, 0.959], ["O", 0.3764, 0.4421, 0.7109], ["O", 0.8585, 0.1703, 0.6516], ["O", 0.6074, 0.877, 0.7639], ["O", 0.7606, 0.4973, 0.6993], ["Al", 0.2619, 0.4956, 0.8917], ["O", 0.1866, 0.3423, 0.6579], ["O", 0.2561, 0.1952, 0.7064], ["Ge", 0.9475, 0.3554, 0.823], ["O", 0.3494, 0.9638, 0.8622], ["O", 0.2933, 0.5235, 0.8131], ["O", 0.9026, 0.5753, 0.9083], ["O", 0.2529, 0.7636, 0.7689], ["Al", 0.8467, 0.0177, 0.6743], ["Al", 0.4567, 0.1211, 0.8818], ["Al", 0.237, 0.6544, 0.7379], ["Al", 0.3863, 0.9493, 0.8246], ["O", 0.1076, 0.7768, 0.6527], ["O", 0.3705, 0.6856, 0.958], ["O", 0.5571, 0.9718, 0.7091], ["O", 0.9522, 0.959, 0.6526], ["Al", 0.2682, 0.7667, 0.8673], ["O", 0.103, 0.2874, 0.7399], ["O", 0.8539, 0.1467, 0.96], ["Al", 0.9196, 0.5337, 0.7217], ["Al", 0.2065, 0.6206, 0.7979], ["O", 0.9652, 0.3785, 0.8623], ["O", 0.6439, 0.899, 0.8671], ["Al", 0.6797, 0.1789, 0.9124], ["O", 0.3865, 0.6934, 0.7165], ["O", 0.5798, 0.7282, 0.8172], ["O", 0.0209, 0.9746, 0.9595], ["O", 0.5247, 0.194, 0.9181], ["Al", 0.4952, 0.6341, 0.9411], ["O", 0.6452, 0.6731, 0.7047], ["O", 0.5071, 0.4777, 0.6591], ["O", 0.3414, 0.7289, 0.6582], ["Al", 0.7183, 0.3267, 0.6885], ["O", 0.8372, 0.3303, 0.9191], ["O", 0.5104, 0.5934, 0.7608], ["Al", 0.5058, 0.8796, 0.6749], ["Al", 0.9656, 0.1153, 0.7293], ["O", 0.9123, 0.6836, 0.7399], ["O", 0.8125, 0.7261, 0.8712], ["O", 0.3217, 0.9956, 0.694], ["O", 0.5726, 0.7298, 0.9084], ["Al", 0.7711, 0.9812, 0.9408], ["O", 0.2148, 0.1748, 0.9085], ["O", 0.3639, 0.8311, 0.9065], ["Al", 0.6243, 0.749, 0.7805], ["O", 0.9752, 0.4539, 0.962], ["O", 0.54, 0.5196, 0.9606], ["O", 0.2956, 0.7688, 0.8261], ["O", 0.1154, 0.4832, 0.911], ["O", 0.6621, 0.8864, 0.6582], ["O", 0.6236, 0.1359, 0.8745], ["O", 0.6651, 0.8239, 0.961], ["Al", 0.9964, 0.2215, 0.8706], ["O", 0.5762, 0.1025, 0.7558], ["O", 0.8878, 0.3615, 0.6951], ["Ge", 0.558, 0.43, 0.8719], ["Al", 0.2564, 0.2984, 0.9361], ["Al", 0.9951, 0.5042, 0.8893], ["Al", 0.957, 0.7269, 0.8857], ["Al", 0.6717, 0.5697, 0.6797], ["O", 0.0491, 0.8154, 0.7921], ["O", 0.4748, 0.515, 0.8601], ["O", 0.02, 0.8639, 0.7005], ["O", 0.6358, 0.2933, 0.6539], ["O", 0.0865, 0.6825, 0.8725], ["O", 0.6838, 0.3755, 0.9605], ["O", 0.0375, 0.5328, 0.8137], ["Al", 0.6746, 0.0153, 0.7411], ["Al", 0.183, 0.0126, 0.7149], ["O", 0.9844, 0.17, 0.6925], ["O", 0.0354, 0.298, 0.7973], ["O", 0.2615, 0.243, 0.8248], ["O", 0.1783, 0.5164, 0.7632], ["O", 0.6512, 0.011, 0.9202], ["Al", 0.0001, 0.3464, 0.7585], ["Al", 0.4541, 0.0525, 0.7248], ["O", 0.3479, 0.1959, 0.6541], ["O", 0.3432, 0.6506, 0.8691], ["O", 0.0446, 0.0134, 0.7408], ["O", 0.4142, 0.2452, 0.8685], ["Al", 0.3577, 0.2052, 0.7986], ["Al", 0.6853, 0.0559, 0.8481], ["Al", 0.3265, 0.3279, 0.6763], ["O", 0.8012, 0.797, 0.7673], ["O", 0.8891, 0.6622, 0.9602], ["Al", 0.2319, 0.2157, 0.8649], ["O", 0.7767, 0.3054, 0.8081], ["O", 0.1131, 0.6351, 0.709], ["O", 0.368, 0.2519, 0.9583], ["Al", 0.4357, 0.62, 0.8373], ["O", 0.0623, 0.4972, 0.6537], ["O", 0.8149, 0.6737, 0.6549], ["Al", 0.2194, 0.3496, 0.8006], ["Al", 0.9883, 0.3171, 0.9376], ["Al", 0.9962, 0.3154, 0.6732], ["O", 0.5417, 0.2767, 0.7998], ["Ge", 0.887, 0.7026, 0.7779], ["Al", 0.8905, 0.8457, 0.7299], ["O", 0.3542, 0.4717, 0.921], ["Al", 0.3381, 0.8265, 0.9454], ["Ge", 0.5354, 0.3492, 0.9401], ["O", 0.1775, 0.8157, 0.9585], ["O", 0.5527, 0.2124, 0.704], ["Al", 0.0299, 0.0388, 0.9054], ["O", 0.3053, 0.2929, 0.7727], ["O", 0.316, 0.0261, 0.8019], ["O", 0.6889, 0.4249, 0.853], ["O", 0.848, 0.1541, 0.749]]}, "structure_after_r2scan": {"lattice_angstrom": [[9.567, 5.524, 0.0], [-9.567, 5.524, 0.0], [0.0, 0.0, 45.584]], "sites_fractional": [["Ga", 0.004, 0.4995, 0.6152], ["Ga", 0.1611, 0.8296, 0.6138], ["Ga", 0.9929, 0.0011, 0.6135], ["Ga", 0.1663, 0.3364, 0.6174], ["Ga", 0.3335, 0.6735, 0.6176], ["Ga", 0.3303, 0.1715, 0.6142], ["Ga", 0.4981, 0.4976, 0.618], ["Ga", 0.6643, 0.8412, 0.6177], ["Ga", 0.4984, 0.0033, 0.6136], ["Ga", 0.6617, 0.329, 0.6153], ["Ga", 0.8246, 0.6637, 0.6144], ["Ga", 0.8306, 0.1674, 0.6124], ["N", 0.1679, 0.6675, 0.6008], ["N", 0.327, 0.0005, 0.6016], ["N", 0.162, 0.1682, 0.6015], ["N", 0.3345, 0.5052, 0.6038], ["N", 0.4978, 0.8349, 0.6016], ["N", 0.4994, 0.3365, 0.6006], ["N", 0.6597, 0.6692, 0.6029], ["N", 0.8272, 0.9982, 0.5999], ["N", 0.6643, 0.1672, 0.5997], ["N", 0.833, 0.499, 0.6029], ["N", 0.9944, 0.8318, 0.601], ["N", 0.002, 0.3346, 0.6005], ["Ga", 0.1676, 0.6665, 0.5584], ["Ga", 0.3325, 0.0002, 0.5585], ["Ga", 0.166, 0.1675, 0.5587], ["Ga", 0.3338, 0.5011, 0.56], ["Ga", 0.4999, 0.8329, 0.5589], ["Ga", 0.5004, 0.3345, 0.5584], ["Ga", 0.6645, 0.6671, 0.5594], ["Ga", 0.8318, 0.999, 0.5579], ["Ga", 0.6665, 0.167, 0.5577], ["Ga", 0.8335, 0.4994, 0.5591], ["Ga", 0.9993, 0.8331, 0.5583], ["Ga", 0.0013, 0.3338, 0.5584], ["N", 0.0, 0.5, 0.5445], ["N", 0.1667, 0.8333, 0.5445], ["N", 0.0, 0.0, 0.5445], ["N", 0.1667, 0.3333, 0.5445], ["N", 0.3333, 0.6667, 0.5445], ["N", 0.3333, 0.1667, 0.5445], ["N", 0.5, 0.5, 0.5445], ["N", 0.6667, 0.8333, 0.5445], ["N", 0.5, 0.0, 0.5445], ["N", 0.6667, 0.3333, 0.5445], ["N", 0.8333, 0.6667, 0.5445], ["N", 0.8333, 0.1667, 0.5445], ["Ga", 0.0, 0.5, 0.5016], ["Ga", 0.1667, 0.8333, 0.5016], ["Ga", 0.0, 0.0, 0.5016], ["Ga", 0.1667, 0.3333, 0.5016], ["Ga", 0.3333, 0.6667, 0.5016], ["Ga", 0.3333, 0.1667, 0.5016], ["Ga", 0.5, 0.5, 0.5016], ["Ga", 0.6667, 0.8333, 0.5016], ["Ga", 0.5, 0.0, 0.5016], ["Ga", 0.6667, 0.3333, 0.5016], ["Ga", 0.8333, 0.6667, 0.5016], ["Ga", 0.8333, 0.1667, 0.5016], ["N", 0.1667, 0.6667, 0.4875], ["N", 0.3333, 1.0, 0.4875], ["N", 0.1667, 0.1667, 0.4875], ["N", 0.3333, 0.5, 0.4875], ["N", 0.5, 0.8333, 0.4875], ["N", 0.5, 0.3333, 0.4875], ["N", 0.6667, 0.6667, 0.4875], ["N", 0.8333, 1.0, 0.4875], ["N", 0.6667, 0.1667, 0.4875], ["N", 0.8333, 0.5, 0.4875], ["N", 0.0, 0.8333, 0.4875], ["N", 1.0, 0.3333, 0.4875], ["Ga", 0.1667, 0.6667, 0.4446], ["Ga", 0.3333, 1.0, 0.4446], ["Ga", 0.1667, 0.1667, 0.4446], ["Ga", 0.3333, 0.5, 0.4446], ["Ga", 0.5, 0.8333, 0.4446], ["Ga", 0.5, 0.3333, 0.4446], ["Ga", 0.6667, 0.6667, 0.4446], ["Ga", 0.8333, 1.0, 0.4446], ["Ga", 0.6667, 0.1667, 0.4446], ["Ga", 0.8333, 0.5, 0.4446], ["Ga", 0.0, 0.8333, 0.4446], ["Ga", 1.0, 0.3333, 0.4446], ["N", 0.0, 0.5, 0.4305], ["N", 0.1667, 0.8333, 0.4305], ["N", 0.0, 0.0, 0.4305], ["N", 0.1667, 0.3333, 0.4305], ["N", 0.3333, 0.6667, 0.4305], ["N", 0.3333, 0.1667, 0.4305], ["N", 0.5, 0.5, 0.4305], ["N", 0.6667, 0.8333, 0.4305], ["N", 0.5, 0.0, 0.4305], ["N", 0.6667, 0.3333, 0.4305], ["N", 0.8333, 0.6667, 0.4305], ["N", 0.8333, 0.1667, 0.4305], ["Ga", 0.0, 0.5, 0.3876], ["Ga", 0.1667, 0.8333, 0.3876], ["Ga", 0.0, 0.0, 0.3876], ["Ga", 0.1667, 0.3333, 0.3876], ["Ga", 0.3333, 0.6667, 0.3876], ["Ga", 0.3333, 0.1667, 0.3876], ["Ga", 0.5, 0.5, 0.3876], ["Ga", 0.6667, 0.8333, 0.3876], ["Ga", 0.5, 0.0, 0.3876], ["Ga", 0.6667, 0.3333, 0.3876], ["Ga", 0.8333, 0.6667, 0.3876], ["Ga", 0.8333, 0.1667, 0.3876], ["N", 0.1667, 0.6667, 0.3736], ["N", 0.3333, 1.0, 0.3736], ["N", 0.1667, 0.1667, 0.3736], ["N", 0.3333, 0.5, 0.3736], ["N", 0.5, 0.8333, 0.3736], ["N", 0.5, 0.3333, 0.3736], ["N", 0.6667, 0.6667, 0.3736], ["N", 0.8333, 1.0, 0.3736], ["N", 0.6667, 0.1667, 0.3736], ["N", 0.8333, 0.5, 0.3736], ["N", 0.0, 0.8333, 0.3736], ["N", 1.0, 0.3333, 0.3736], ["H", 0.3333, 1.0, 0.3512], ["H", 0.1667, 0.1667, 0.3512], ["H", 0.3333, 0.5, 0.3512], ["H", 0.5, 0.8333, 0.3512], ["H", 0.6667, 0.6667, 0.3512], ["H", 0.6667, 0.1667, 0.3512], ["H", 0.8333, 0.5, 0.3512], ["H", 0.0, 0.8333, 0.3512], ["H", 1.0, 0.3333, 0.3512], ["Ga", 0.0017, 0.4961, 0.0011], ["Ga", 0.1715, 0.8328, 0.0006], ["Ga", 0.0026, 0.9976, 0.999], ["Ga", 0.1624, 0.331, 0.9996], ["Ga", 0.341, 0.6671, 0.9996], ["Ga", 0.3359, 0.1723, 0.9997], ["Ga", 0.5068, 0.5022, 0.0007], ["Ga", 0.6703, 0.8342, 0.001], ["Ga", 0.4986, 0.9964, 0.9997], ["Ga", 0.6706, 0.335, 0.002], ["Ga", 0.8381, 0.6657, 0.0002], ["Ga", 0.8368, 0.164, 0.0003], ["N", 0.1717, 0.6649, 0.0134], ["N", 0.333, 0.0047, 0.0139], ["N", 0.1683, 0.1673, 0.0132], ["N", 0.3347, 0.4972, 0.013], ["N", 0.5022, 0.8324, 0.0152], ["N", 0.503, 0.3338, 0.0144], ["N", 0.6726, 0.6671, 0.0144], ["N", 0.839, 0.9997, 0.0147], ["N", 0.6679, 0.1654, 0.013], ["N", 0.8363, 0.4996, 0.0151], ["N", 0.0045, 0.8318, 0.0143], ["N", 0.0005, 0.3306, 0.0153], ["Ga", 0.1677, 0.6665, 0.0567], ["Ga", 0.3332, 0.001, 0.0567], ["Ga", 0.1666, 0.1665, 0.0564], ["Ga", 0.3331, 0.4997, 0.0564], ["Ga", 0.5002, 0.8332, 0.0572], ["Ga", 0.5, 0.3332, 0.0573], ["Ga", 0.668, 0.6672, 0.057], ["Ga", 0.8344, 0.9999, 0.0569], ["Ga", 0.6668, 0.1659, 0.0565], ["Ga", 0.834, 0.5006, 0.0574], ["Ga", 0.0005, 0.8334, 0.0568], ["Ga", 0.0, 0.3327, 0.0573], ["N", 0.0, 0.5, 0.071], ["N", 0.1667, 0.8333, 0.071], ["N", 0.0, 0.0, 0.071], ["N", 0.1667, 0.3333, 0.071], ["N", 0.3333, 0.6667, 0.071], ["N", 0.3333, 0.1667, 0.071], ["N", 0.5, 0.5, 0.071], ["N", 0.6667, 0.8333, 0.071], ["N", 0.5, 0.0, 0.071], ["N", 0.6667, 0.3333, 0.071], ["N", 0.8333, 0.6667, 0.071], ["N", 0.8333, 0.1667, 0.071], ["Ga", 0.0, 0.5, 0.114], ["Ga", 0.1667, 0.8333, 0.114], ["Ga", 0.0, 0.0, 0.114], ["Ga", 0.1667, 0.3333, 0.114], ["Ga", 0.3333, 0.6667, 0.114], ["Ga", 0.3333, 0.1667, 0.114], ["Ga", 0.5, 0.5, 0.114], ["Ga", 0.6667, 0.8333, 0.114], ["Ga", 0.5, 0.0, 0.114], ["Ga", 0.6667, 0.3333, 0.114], ["Ga", 0.8333, 0.6667, 0.114], ["Ga", 0.8333, 0.1667, 0.114], ["N", 0.1667, 0.6667, 0.128], ["N", 0.3333, 1.0, 0.128], ["N", 0.1667, 0.1667, 0.128], ["N", 0.3333, 0.5, 0.128], ["N", 0.5, 0.8333, 0.128], ["N", 0.5, 0.3333, 0.128], ["N", 0.6667, 0.6667, 0.128], ["N", 0.8333, 1.0, 0.128], ["N", 0.6667, 0.1667, 0.128], ["N", 0.8333, 0.5, 0.128], ["N", 0.0, 0.8333, 0.128], ["N", 1.0, 0.3333, 0.128], ["Ga", 0.1667, 0.6667, 0.1709], ["Ga", 0.3333, 1.0, 0.1709], ["Ga", 0.1667, 0.1667, 0.1709], ["Ga", 0.3333, 0.5, 0.1709], ["Ga", 0.5, 0.8333, 0.1709], ["Ga", 0.5, 0.3333, 0.1709], ["Ga", 0.6667, 0.6667, 0.1709], ["Ga", 0.8333, 1.0, 0.1709], ["Ga", 0.6667, 0.1667, 0.1709], ["Ga", 0.8333, 0.5, 0.1709], ["Ga", 0.0, 0.8333, 0.1709], ["Ga", 1.0, 0.3333, 0.1709], ["N", 0.0, 0.5, 0.185], ["N", 0.1667, 0.8333, 0.185], ["N", 0.0, 0.0, 0.185], ["N", 0.1667, 0.3333, 0.185], ["N", 0.3333, 0.6667, 0.185], ["N", 0.3333, 0.1667, 0.185], ["N", 0.5, 0.5, 0.185], ["N", 0.6667, 0.8333, 0.185], ["N", 0.5, 0.0, 0.185], ["N", 0.6667, 0.3333, 0.185], ["N", 0.8333, 0.6667, 0.185], ["N", 0.8333, 0.1667, 0.185], ["Ga", 0.0, 0.5, 0.2279], ["Ga", 0.1667, 0.8333, 0.2279], ["Ga", 0.0, 0.0, 0.2279], ["Ga", 0.1667, 0.3333, 0.2279], ["Ga", 0.3333, 0.6667, 0.2279], ["Ga", 0.3333, 0.1667, 0.2279], ["Ga", 0.5, 0.5, 0.2279], ["Ga", 0.6667, 0.8333, 0.2279], ["Ga", 0.5, 0.0, 0.2279], ["Ga", 0.6667, 0.3333, 0.2279], ["Ga", 0.8333, 0.6667, 0.2279], ["Ga", 0.8333, 0.1667, 0.2279], ["N", 0.1667, 0.6667, 0.2419], ["N", 0.3333, 1.0, 0.2419], ["N", 0.1667, 0.1667, 0.2419], ["N", 0.3333, 0.5, 0.2419], ["N", 0.5, 0.8333, 0.2419], ["N", 0.5, 0.3333, 0.2419], ["N", 0.6667, 0.6667, 0.2419], ["N", 0.8333, 1.0, 0.2419], ["N", 0.6667, 0.1667, 0.2419], ["N", 0.8333, 0.5, 0.2419], ["N", 0.0, 0.8333, 0.2419], ["N", 1.0, 0.3333, 0.2419], ["H", 0.3333, 1.0, 0.2643], ["H", 0.1667, 0.1667, 0.2643], ["H", 0.3333, 0.5, 0.2643], ["H", 0.5, 0.8333, 0.2643], ["H", 0.6667, 0.6667, 0.2643], ["H", 0.6667, 0.1667, 0.2643], ["H", 0.8333, 0.5, 0.2643], ["H", 0.0, 0.8333, 0.2643], ["H", 1.0, 0.3333, 0.2643], ["O", 0.5528, 0.0307, 0.8191], ["Al", 0.0202, 0.8252, 0.9461], ["O", 0.8107, 0.9406, 0.712], ["O", 0.0364, 0.8684, 0.9085], ["O", 0.8481, 0.1473, 0.8418], ["Al", 0.5269, 0.8619, 0.9003], ["Al", 0.8466, 0.4894, 0.9433], ["O", 0.0341, 0.0754, 0.8664], ["Al", 0.604, 0.1625, 0.7913], ["O", 0.2794, 0.0051, 0.7458], ["O", 0.9659, 0.1869, 0.9096], ["Al", 0.7159, 0.801, 0.8855], ["Ge", 0.4783, 0.6121, 0.725], ["Al", 0.1958, 0.8905, 0.7751], ["O", 0.4889, 0.0098, 0.6535], ["O", 0.4534, 0.9699, 0.962], ["O", 0.1697, 0.3397, 0.8681], ["Al", 0.6884, 0.4102, 0.8153], ["Al", 0.2545, 0.3006, 0.7357], ["Al", 0.9742, 0.8184, 0.6656], ["O", 0.8321, 0.923, 0.9116], ["Al", 0.1586, 0.6633, 0.6719], ["Al", 0.4459, 0.1298, 0.6713], ["O", 0.8987, 0.4311, 0.7519], ["O", 0.5839, 0.4551, 0.9092], ["O", 0.7515, 0.5645, 0.7984], ["O", 0.1296, 0.312, 0.9592], ["O", 0.3669, 0.4374, 0.7112], ["O", 0.8546, 0.1687, 0.6514], ["O", 0.5968, 0.8736, 0.7642], ["O", 0.751, 0.4953, 0.6997], ["Al", 0.2444, 0.4865, 0.891], ["O", 0.181, 0.3394, 0.658], ["O", 0.2467, 0.1911, 0.7065], ["Ge", 0.9327, 0.3477, 0.8233], ["O", 0.3352, 0.9562, 0.8627], ["O", 0.2793, 0.5172, 0.8134], ["O", 0.8882, 0.5702, 0.9087], ["O", 0.2384, 0.7584, 0.7694], ["Al", 0.8429, 0.0167, 0.6743], ["Al", 0.443, 0.1142, 0.882], ["Al", 0.2248, 0.65, 0.7387], ["Al", 0.3702, 0.9416, 0.825], ["O", 0.1023, 0.7744, 0.6531], ["O", 0.3612, 0.6794, 0.9579], ["O", 0.5482, 0.9683, 0.7094], ["O", 0.9499, 0.9583, 0.6529], ["Al", 0.2545, 0.7582, 0.8675], ["O", 0.0923, 0.2831, 0.7404], ["O", 0.8494, 0.1501, 0.9603], ["Al", 0.9098, 0.5308, 0.722], ["Al", 0.191, 0.6138, 0.7984], ["O", 0.9505, 0.3711, 0.8627], ["O", 0.63, 0.8925, 0.8679], ["Al", 0.6705, 0.177, 0.9118], ["O", 0.3727, 0.6863, 0.7174], ["O", 0.5668, 0.7253, 0.8176], ["O", 0.016, 0.9724, 0.9597], ["O", 0.5148, 0.1903, 0.9181], ["Al", 0.4709, 0.6158, 0.9394], ["O", 0.632, 0.6697, 0.7047], ["O", 0.5014, 0.4749, 0.6592], ["O", 0.3373, 0.7278, 0.6585], ["Al", 0.7095, 0.3251, 0.6889], ["O", 0.8271, 0.3285, 0.9189], ["O", 0.5005, 0.5897, 0.7613], ["Al", 0.5023, 0.8796, 0.6749], ["Al", 0.9555, 0.111, 0.7295], ["O", 0.9023, 0.6801, 0.7403], ["O", 0.7981, 0.7183, 0.8716], ["O", 0.3139, 0.9927, 0.6943], ["O", 0.5594, 0.7245, 0.9093], ["Al", 0.77, 0.9866, 0.9405], ["O", 0.2005, 0.1646, 0.9083], ["O", 0.3544, 0.8261, 0.9069], ["Al", 0.6135, 0.746, 0.781], ["O", 0.9645, 0.4502, 0.9623], ["O", 0.5251, 0.5142, 0.9603], ["O", 0.2796, 0.7612, 0.8266], ["O", 0.1012, 0.4758, 0.9113], ["O", 0.6584, 0.8872, 0.658], ["O", 0.6098, 0.129, 0.8745], ["O", 0.6704, 0.8361, 0.9617], ["Al", 0.9811, 0.2131, 0.8707], ["O", 0.5637, 0.098, 0.7564], ["O", 0.8792, 0.3603, 0.6949], ["Ge", 0.5439, 0.4233, 0.8716], ["Al", 0.242, 0.287, 0.936], ["Al", 0.9778, 0.4947, 0.89], ["Al", 0.9434, 0.7195, 0.8857], ["Al", 0.6637, 0.5692, 0.6802], ["O", 0.0357, 0.8114, 0.7925], ["O", 0.4611, 0.5084, 0.8598], ["O", 0.0147, 0.8601, 0.7012], ["O", 0.6295, 0.2902, 0.6541], ["O", 0.0726, 0.6739, 0.8731], ["O", 0.674, 0.3744, 0.9606], ["O", 0.0217, 0.5248, 0.814], ["Al", 0.6618, 0.0126, 0.7419], ["Al", 0.1748, 0.0096, 0.7153], ["O", 0.9773, 0.1698, 0.6929], ["O", 0.0216, 0.2913, 0.7976], ["O", 0.2482, 0.2374, 0.8248], ["O", 0.1646, 0.5115, 0.7637], ["O", 0.6451, 0.012, 0.9207], ["Al", 0.9881, 0.3418, 0.7587], ["Al", 0.4438, 0.0489, 0.7252], ["O", 0.3422, 0.1938, 0.6543], ["O", 0.3269, 0.6412, 0.8691], ["O", 0.0367, 0.011, 0.7412], ["O", 0.4001, 0.2384, 0.8689], ["Al", 0.3438, 0.1995, 0.7986], ["Al", 0.6704, 0.0469, 0.8481], ["Al", 0.3192, 0.3246, 0.6767], ["O", 0.7901, 0.7939, 0.7673], ["O", 0.8814, 0.6601, 0.9605], ["Al", 0.2172, 0.2079, 0.8645], ["O", 0.7618, 0.2979, 0.8084], ["O", 0.1032, 0.6322, 0.7094], ["O", 0.3578, 0.2458, 0.9582], ["Al", 0.4222, 0.6147, 0.8373], ["O", 0.0582, 0.4958, 0.654], ["O", 0.809, 0.6732, 0.6555], ["Al", 0.2058, 0.3438, 0.8005], ["Al", 0.9789, 0.3145, 0.9376], ["Al", 0.9879, 0.3138, 0.6735], ["O", 0.5274, 0.2707, 0.8002], ["Ge", 0.8738, 0.6983, 0.7782], ["Al", 0.8839, 0.8435, 0.7304], ["O", 0.3366, 0.4593, 0.92], ["Al", 0.3274, 0.8206, 0.9455], ["Ge", 0.5248, 0.344, 0.9397], ["O", 0.1683, 0.8114, 0.9586], ["O", 0.5446, 0.2094, 0.7044], ["Al", 0.0173, 0.0296, 0.9047], ["O", 0.293, 0.2879, 0.7729], ["O", 0.3021, 0.0205, 0.8024], ["O", 0.6757, 0.4182, 0.853], ["O", 0.8364, 0.1485, 0.7489]]}, "definitions": "The barrier for holes is the channel's valence edge less the insulator's, and that for electrons is the insulator's conduction edge less the channel's. By our own rule, the glass's valence edge passes over one filled level for every 20 anions, which in oxides usually puts it 0.2 to 0.7 eV under the highest, and with nitrogen can put it further. Its conduction edge passes over up to as many empty levels that are spread over fewer than ten atoms.", "run_times": ["r²SCAN and HSE06 on the channel's crystal (4 atoms): 11 s on 16 vCPUs (Intel Xeon).", "melt, quench and vibrations of the glass with PET-MAD, 6 runs (125 atoms): 2,701 to 3,593 s each on 4 vCPUs (AMD EPYC).", "r²SCAN relaxation of the glass in the DFT code, 6 runs (125 atoms): 142 to 636 s each on 16 vCPUs (AMD EPYC, Intel Xeon).", "levels of the glass in the DFT code, once with HSE06 and twice with dielectric-dependent PBE0, 6 runs (125 atoms): 190 to 408 s each on 16 vCPUs (AMD EPYC, Intel Xeon).", "melt and quench of the insulator on the channel with PET-MAD, 10 runs (307 atoms): 1,398 to 2,765 s each on 16 vCPUs (AMD EPYC).", "r²SCAN relaxation of the stack in the DFT code, 10 runs (397 atoms): 320 to 1,260 s each on 16 vCPUs (AMD EPYC, Intel Xeon)."]}